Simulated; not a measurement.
{"formula": "Co2Ti3P6TeO24", "space_group": "R3", "property": "Bader charges", "method": {"name": "r²SCAN+U (U = 2.3 eV on Co and 1.4 eV on Ti), with Bader's analysis of the density", "program": "our DFT code", "known_error": "In our tests on over 100 crystals, our DFT code's and VASP's mean charges of an element differed by 0.01 e in the median, and by about 0.3 e at most, in perchlorates, where our DFT code's match a calculation with all the electrons."}, "notes": ["Sites are numbered by element in the order of the structure's list, and are given only where an element's atoms differ by 0.05 e or more.", "A Bader charge is not an oxidation state: in a salt it's usually smaller, and in an alloy it also counts how the atoms share the space.", "Our own script averages the atoms' charges, and gives any maximum of the density on a bond between two like atoms of a non-metal or metalloid to those atoms.", "The values leave out spin–orbit coupling.", "The remaining notes are on the crystal's structure and ground state.", "In our tests on oxides, the gap in r²SCAN with a U missed measured ones by 0.5 eV on average, and was about as often too wide as too narrow.", "r²SCAN+U can choose the wrong magnetic order, or give one to a crystal that really has none."], "caution": "The crystal's structure or ground state is in some doubt; see the notes after the results.", "values": {"mean_charges_e": {"Co": 1.43, "Ti": 2.32, "P": 3.9, "Te": 2.56, "O": -1.49}, "charges_of_unlike_sites_e": {"Ti1": 2.22, "Ti2": 2.5, "Ti3": 2.24, "O1": -1.48, "O2": -1.46, "O3": -1.45, "O4": -1.48, "O5": -1.52, "O6": -1.52, "O7": -1.51, "O8": -1.52}, "mean_basin_volumes_Å3": {"Co": 11.1, "Ti": 7.5, "P": 2.8, "Te": 14.6, "O": 15.2}}, "structure": {"cell": {"a": 8.736, "c": 20.266}, "sites": [["Co", "3a", 0, 0, -0.004], ["Co", "3a", 0, 0, 0.4961], ["Ti", "3a", 0, 0, 0.1301], ["Ti", "3a", 0, 0, 0.3445], ["Ti", "3a", 0, 0, 0.6374], ["P", "9b", -0.0004, 0.704, 0.2381], ["P", "9b", 0.0292, 0.3546, 0.4102], ["Te", "3a", 0, 0, 0.8413], ["O", "9b", -0.0034, 0.1636, 0.4108], ["O", "9b", 0.0006, 0.8105, 0.2982], ["O", "9b", 0.0221, 0.8391, 0.9139], ["O", "9b", 0.098, 0.4204, 0.4797], ["O", "9b", 0.131, 0.6678, 0.8421], ["O", "9b", 0.1563, 0.4665, 0.3565], ["O", "9b", 0.1624, 0.4822, 0.7309], ["O", "9b", 0.1592, 0.6752, 0.2368]], "relaxed_in": "r²SCAN+U (U = 2.3 eV on Co and 1.4 eV on Ti)", "starting_structure": "a calculated one from the Alexandria database"}, "ground_state": {"method": "r²SCAN+U", "program": "our DFT code", "energy_above_hull_meV_per_atom": 92, "magnetic_order": "ferrimagnetic", "kind_of_order_is_decided_in_this_method": false}, "notes_on_the_results": {"notes": ["The remaining notes are on the crystal's structure and ground state.", "The magnetic order is undecided, since the lowest states are too close to rank with confidence."]}, "run_times": {"this_property": ["Our DFT code, r²SCAN+U single point with Bader charges (36 atoms, 98 k-points, spin-polarised): 2.0 min on 16 vCPUs (AMD EPYC)."]}}